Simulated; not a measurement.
{"formula": "MnGe", "space_group": "P6/mmm", "property": "plasma frequency and Fermi velocity", "method": {"name": "r²SCAN", "program": "The DFT code and BoltzTraP2 26.3.1", "known_error": "In our tests on 28 metals, its plasma frequencies missed the measured ones by 13% in the median and were mostly too high, most of all in the magnets Fe and FeSn, at 1.7 and 2.6 times the measured."}, "notes": ["BoltzTraP2 interpolated the bands from 189 irreducible k-points. The sums over the Fermi surface are at 300 K, without spin–orbit coupling. The plasma frequency is Drude's, unscreened. All electrons are taken to have one mean free path λ, which isn't calculated. Correlations that make electrons heavier are left out.", "These are the figures of the magnetic order that is given, and can change much with that order.", "The remaining notes are on the crystal's structure and ground state.", "r²SCAN can give a metal moments that are too large, or that the real one lacks, and can choose the wrong order."], "caution": "The crystal's structure or ground state is in some doubt; see the notes after the results.", "structure": {"cell": {"a": 5.074, "c": 4.094}, "sites": [["Mn", "3f", 0.5, 0, 0], ["Ge", "1a", 0, 0, 0], ["Ge", "2d", "1/3", "2/3", 0.5]], "relaxed_in": "r²SCAN", "starting_structure": "a calculated one from the Open Quantum Materials Database"}, "values": {"plasma_frequency_eV": 4.5, "rms_fermi_velocity_1e5_m_per_s": 6.24, "resistivity_times_mean_free_path_1e-16_ohm_m2": 16.6, "lowest_plasma_frequency_eV": 3.23, "highest_plasma_frequency_eV": 6.32, "resistivity_times_mean_free_path_along_best_axis_1e-16_ohm_m2": 9.87, "resistivity_times_mean_free_path_along_worst_axis_1e-16_ohm_m2": 25.2, "spin_polarisation_of_current_percent": 41}, "ground_state": {"method": "r²SCAN", "program": "dft", "energy_above_hull_meV_per_atom": 56, "magnetic_order": "ferromagnetic"}, "notes_on_the_results": {"notes": ["The plasma frequency is 3.23 eV in the ab plane and 6.32 along c, with a root mean square of 4.50.", "The resistivity times λ is 25.2 × 10⁻¹⁶ Ω m² in the ab plane and 9.87 along c, with a harmonic mean of 16.6.", "The mean plasma frequency is 3.78 eV for the majority spin and 2.44 eV for the minority spin, which add in squares. In these sums the two spins have 0.11 and 0.19 states per eV and atom, with root-mean-square velocities of 8.67 and 4.25 × 10⁵ m/s. With one relaxation time, the current's spin polarisation is 41%, in favour of the majority spin.", "The remaining notes are on the crystal's structure and ground state.", "Another structure of this formula, one built by analogy with a form of NiGe, in space group P6_3/mmc, lies 26 meV per atom below the crystal."]}, "run_times": {"this_property": ["r²SCAN single point with band energies (6 atoms, 1,200 k-points, bands at 72 k-points, spin-polarised): 22 s on 4 vCPUs (AMD EPYC).", "r²SCAN single point with band energies, 2 runs (6 atoms, 1,200 k-points, spin-polarised): 10 s (bands at 189 k-points) and 13 s (bands at 320 k-points) on 16 vCPUs (AMD EPYC).", "BoltzTraP2, band interpolation and Boltzmann transport, 2 runs (6 atoms, 10 bands): 11 s (72 irreducible k-points) and 13 s (189 irreducible k-points) on 4 vCPUs (AMD EPYC).", "Together these used 9.2 vCPU-minutes."]}}